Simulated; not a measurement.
{"formula": "RuMo2Se4", "space_group": "P-1", "property": "point defect", "of": {"defect": "interstitial H"}, "method": {"name": "HSE06 supercell at one k-point, with the atoms held where r²SCAN left them after a search in PBEsol, and corrected for its size", "program": "VASP 6.6.1, with our DFT code for the band gap and the permittivities, our DFT code for the step to the valence-band top, and pydefect 0.10.1 for the correction", "known_error": "Hydrogen's levels were 0.09 eV from measured ones on average in eight semiconductors. Any check of this hybrid's levels against measurement, here or in the notes, used r²SCAN's step from the supercell's highest filled level to the valence-band top. None was repeated with the hybrid's own step, which is used here. That step is calculated in our DFT code, and is taken to be the same in VASP."}, "notes": ["Charges from +1 to −1 were calculated, in a supercell of 56 atoms whose images lie 10.9 Å apart. There, at one mean-value k-point, away from Γ, VASP relaxed 14 defect structures with PBEsol, and then, with r²SCAN, the best at each charge that the defect held. A relaxation stops, often at its first step in the second functional, once it is predicted to gain under 4 meV more in the first or 8 meV in the second, and that gain is counted. One that runs out of steps may have up to 50 meV left. The size correction (after Kumagai and Oba) uses a static permittivity of 13.6 to 18.0 by axis.", "Only its likeliest places were calculated, so a lower one may have been missed. Only the nearest neighbours are listed, so longer bonds may be left out."], "structure": {"cell": {"a": 6.705, "b": 6.709, "c": 6.814, "alpha": 92.14, "beta": 94.38, "gamma": 94.02}, "sites": [["Ru", "2i", 0.0504, 0.4108, 0.238], ["Mo", "2i", 0.0845, 0.7625, 0.448], ["Mo", "2i", 0.2633, 0.4589, 0.5906], ["Se", "2i", 0.1222, 0.285, 0.8825], ["Se", "2i", 0.2304, 0.1311, 0.3809], ["Se", "2i", 0.2769, 0.7873, 0.7835], ["Se", "2i", 0.3705, 0.6265, 0.2716]], "relaxed_in": "r²SCAN", "starting_structure": "a calculated one from the Materials Project"}, "values": {"host_band_gap_eV": 0.91, "stable_charges": [1, 0], "transition_levels": [{"charges": "+1/0", "above_valence_band_eV": 0.73, "below_conduction_band_eV": 0.19}]}, "ground_state": {"method": "r²SCAN", "program": "our DFT code", "energy_above_hull_meV_per_atom": 0, "magnetic_order": "none"}, "notes_on_the_results": {"notes": ["VASP then ran HSE06 on three of the defect's structures and on the perfect cell, with the atoms held. Those are the states that were stable in r²SCAN or might become so, and the hybrid hasn't tested any other charge. The valence-band top is the perfect cell's highest level, moved by HSE06's own step from its k-point to the true top, and the gap of 0.9 eV is HSE06's by our DFT code. The step from the perfect cell's highest filled level to the valence-band top is 0.27 eV, by two HSE06 runs in our DFT code on r²SCAN's structures: the perfect supercell at its one k-point, and the crystal's own cell on a k-mesh. Having only one k-point shifts that level, usually downwards through the exact exchange, and counting the step from it cancels that error.", "As the Fermi level rises through the gap, the defect's charge goes from +1 to 0. (+1/0) lies 0.73 eV above the valence-band top and 0.19 eV below the conduction-band bottom. No negative state was found to be stable in the gap (though the crossing (0/−1) lies only 0.07 eV inside the conduction band).", "Counting from the valence-band top, the study from r²SCAN's energies, in the same gap, has (+1/0) at 0.82 eV.", "At a charge of +1, it has 4 Mo at 1.91 Å and 2 Ru at 1.93 to 1.97 Å. At a charge of 0, with one unpaired electron and 64% of the atoms' spin on one Ru, it has 1 Se at 1.55 Å.", "The remaining notes are on the crystal's structure and ground state.", "At its size, the gap in r²SCAN is typically 20 to 40% too narrow, by our tests, and can be under half the real one."]}, "run_times": {"this_property": ["Our DFT code, r²SCAN single point (14 atoms, 36 k-points): 13 s on 4 vCPUs (AMD EPYC).", "Our DFT code, HSE06 single point with band energies (14 atoms, 48 k-points, bands at 1 k-point): 6.0 min on 16 vCPUs (AMD EPYC).", "Our DFT code, HSE06 single point (14 atoms, 48 k-points): 3.4 min on 16 vCPUs (Intel Xeon).", "Our DFT code, r²SCAN single point with band energies (14 atoms, 72 k-points, bands at 4 k-points): 12 s on 16 vCPUs (Intel Xeon).", "Our DFT code, r²SCAN DFPT Γ-point phonons, permittivity and Born charges with their ground state (14 atoms, 128 k-points, further k-points of its own for the field's response): 6.6 min on 16 vCPUs (AMD EPYC).", "pydefect, finite-size charge corrections, 16 runs: 2 to 3 s each on 4 vCPUs (AMD EPYC), summing to 46 s.", "Our DFT code, HSE06 single point of the perfect supercell for the step to the valence-band top (56 atoms, 1 k-point): 30 s on 16 vCPUs (Intel Xeon).", "Our DFT code, HSE06 single point with band edges for the step to the valence-band top (14 atoms, 64 k-points): 59 s on 16 vCPUs (Intel Xeon).", "Its runs, timed or not, include those on the perfect crystal, and the semilocal search for the defect's structures."]}}